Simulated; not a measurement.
{"formula": "Sn2O(CN2)", "space_group": "Pccn", "property": "point defect", "of": {"defect": "Si on N's site"}, "method": {"name": "r²SCAN supercell at one k-point, searched from several starting structures in PBEsol, corrected for its size, and set against HSE06's band edges", "program": "VASP 6.6.1, with our DFT code for the band edges and the permittivity, and pydefect 0.10.1 for the correction", "known_error": "Twenty-four acceptors' levels were 0.26 eV from measured ones on average, and mostly too deep; formation energies were 0.5 eV off for Schottky and Frenkel pairs, nearly all in halides, and a like calculation of neutral oxygen vacancies was 0.8 eV off."}, "notes": ["Charges from +3 to −1 were calculated, in a supercell of 96 atoms whose images lie 11.1 Å apart. There, at one mean-value k-point, away from Γ, VASP relaxed 15 defect structures with PBEsol, and then, with r²SCAN, the best at each charge that the defect held. A relaxation stops, often at its first step in the second functional, once it is predicted to gain under 4 meV more in the first or 8 meV in the second, and that gain is counted. One that runs out of steps may have up to 50 meV left. The size correction (after Kumagai and Oba) uses a static permittivity of 12 to 69 by axis.", "Only the nearest neighbours are listed, so longer bonds may be left out.", "The remaining notes are on the crystal's structure and ground state.", "The gap in r²SCAN is typically 20 to 30% too narrow, by our tests."], "caution": "Some of these results are doubtful; see the notes after them.", "structure": {"cell": {"a": 5.46, "b": 13.506, "c": 5.561}, "sites": [["Sn", "8e", 0.0476, 0.1505, 0.4651], ["C", "4a", 0, 0, 0], ["O", "4c", 0.25, 0.25, 0.2504], ["N", "8e", 0.1231, 0.0665, 0.0874]], "relaxed_in": "r²SCAN", "starting_structure": "a calculated one from the Materials Cloud three-dimensional crystals database, as copied in the data set Massive Atomic Diversity"}, "values": {"host_band_gap_eV": 2.0, "stable_charges": null, "transition_levels": [{"charges": "+3/+2", "above_valence_band_eV": 0.83, "below_conduction_band_eV": 1.16}, {"charges": "+2/+1", "above_valence_band_eV": null, "below_conduction_band_eV": null}, {"charges": "+1/-1", "above_valence_band_eV": null, "below_conduction_band_eV": null}], "formation_energy_with_fermi_level_at_valence_band_top_eV": {"+3": 3.77, "+2": 4.61, "+1": null, "0": 6.9, "-1": 7.77}, "formation_energy_with_fermi_level_in_mid_gap_eV": null, "growth_for_these_energies": {"chemical_potentials_from_elements_at_0_K_eV": {"Si": -3.46, "N": 0.0}, "in_equilibrium_with": ["the phases into which the crystal would decompose, in its place", "elemental Sn", "solid SnO₂ from the Materials Project", "solid SiO₂ from the Materials Project"]}, "unpaired_electrons": {"+3": 0, "+2": 1, "+1": 0, "-1": 0}, "capture_of_a_carrier": {"charge_before": 0, "captures": "electron", "zero_phonon_line_eV": 1.13, "relaxation_energy_eV": 0.53, "mean_phonon_energy_meV": 52, "huang_rhys_factor": 10.1, "classical_barrier_to_nonradiative_capture_eV": 0.17, "emission_peak_if_radiative_eV": 0.6, "emission_width_at_300_K_eV": 0.45}}, "ground_state": {"method": "r²SCAN", "program": "our DFT code", "energy_above_hull_meV_per_atom": 78, "magnetic_order": "none"}, "notes_on_the_results": {"notes": ["Aligned by the mean electrostatic potential, HSE06's valence-band top lies 0.24 eV below r²SCAN's, and its conduction-band bottom 0.19 eV above r²SCAN's, whose gap is 1.56 eV with the supercell's settings. These values leave out spin–orbit coupling, which hardly changes the ground state's gap. Unless it is said below, a deep level stays put while those edges move, so its depth changes by that edge's shift.", "At a charge of −1, it has 1 C at 1.75 Å, where N had 1 C at 1.22 Å, and lies 0.7 Å off the site. At a charge of +2, with one unpaired electron and 56% of the atoms' spin on one Sn, it has 2 O at 1.65 Å and 1 C at 1.94 Å, where N had 1 C at 1.22 Å, and lies 1.5 Å off the site, and one Sn atom has moved 1.2 Å away from the defect's site. At a charge of +3, it has 2 O at 1.66 Å and 1 C at 1.93 Å, where N had 1 C at 1.22 Å, and lies 1.4 Å off the site, and one Sn atom has moved 1.5 Å away from the defect's site.", "At a charge of +1 it or the atoms near it can rearrange, but the best such structure that was found misses being stable by 0.28 eV where it comes nearest: it has 1 O at 1.70 Å and 1 C at 1.88 Å, where N had 1 C at 1.22 Å, and lies 0.9 Å off the site, and 2 Sn atoms have moved 0.8 to 0.9 Å off their sites.", "By these energies the crystal can't form from N₂ and O₂ at 1000 K and 1 bar (−1.03 eV for N and −1.10 eV for O), so, of the growths that its competing phases allow, the one that needs the least of those gases is taken, whether or not it is the best. These energies put the crystal 73 meV per atom above its competing phases of other formulas, so it is taken as level with them, which narrows the chemical potentials' range or fixes them.", "At a charge of 0 the defect can capture an electron from the conduction-band bottom, which frees 1.13 eV. The atoms then move, by 3.8 amu^½ Å in mass-weighted distance, and give 0.53 eV to phonons, so the emission peaks at 0.60 eV. Of that relaxation, 0.22 eV is the correction for the cell's size, mostly for the ions' polarisation beyond it. The motion and its forces are only those within the cell. By the forces that set off that motion, the phonons' mean energy is 52 meV, and so the Huang–Rhys factor is 10. That makes the band 0.39 eV wide at half its height in the cold, and 0.45 eV at 300 K. The two states' parabolas cross 0.17 eV up, which is the classical barrier to capture without light. Any error in HSE06's gap passes into these energies. This capture is at the level (0/−1), 0.87 eV above the valence-band top and 1.13 eV below the conduction-band bottom. That isn't among the levels above, since the state at a charge of 0 misses being stable by 0.19 eV where it comes nearest. In that state, with one unpaired electron and 57% of the atoms' spin on one Si, one Sn and one N, it has 1 C at 1.76 Å, where N had 1 C at 1.22 Å, and lies 0.8 Å off the site. Stiff modes rule the phonons' mean energy, so the Huang–Rhys factor is a lower bound. In our tests in GaN, this method's emission peaks were 0.15 to 0.9 eV too low.", "The closed shell at a charge of +1 came out unstable beside a stable open one, from whose structure it wasn't started. So a lower form or spin of it may have been missed, and its energy and levels aren't settled. That charge may be the lowest in mid-gap, so the energy there isn't settled.", "These numbers aren't settled, and are only for information. The charges that came out stable are +3, +2 and −1. With the Fermi level at the valence-band top, the formation energy came out at 5.94 eV at a charge of +1. Counted from the valence-band top, the runs put the level (+2/−1) at 1.05 eV. In mid-gap the formation energy came out at 6.60 eV.", "No growth is in equilibrium with so unstable a crystal. Its own atoms' chemical potentials are on average 0.07 eV higher than those that are used, and one element's may be many times that, which would shift the formation energies, but not the levels."]}, "run_times": {"this_property": ["Our DFT code, r²SCAN single point (24 atoms, 24 k-points): 17 s on 4 vCPUs (AMD EPYC).", "Our DFT code, HSE06 single point with band energies (24 atoms, 24 k-points, bands at 3 k-points): 3.6 min on 16 vCPUs (AMD EPYC).", "Our DFT code, r²SCAN single point with band energies (24 atoms, 64 k-points, bands at 4 k-points): 27 s on 4 vCPUs (AMD EPYC).", "Our DFT code, r²SCAN DFPT Γ-point phonons, permittivity and Born charges with their ground state (24 atoms, 40 k-points, further k-points of its own for the field's response): 1.8 min on 16 vCPUs (AMD EPYC).", "Our DFT code, r²SCAN DFPT Γ-point phonons with their ground state (24 atoms, 168 k-points): 3.5 min on 16 vCPUs (AMD EPYC).", "pydefect, finite-size charge corrections, 18 runs: 2 to 5 s each on 4 vCPUs, summing to 47 s.", "Its runs, timed or not, include those on the perfect crystal, and any on an element, but not those behind its hull of competing phases."]}}